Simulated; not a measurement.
{"formula": "Ag2MgInF7", "space_group": "Imma", "property": "vacancy", "of": {"defect": "Ag vacancy", "site": ["Ag", "4c", 0.25, 0.25, 0.25], "charge": 0}, "method": {"name": "r²SCAN supercell, relaxed in a fixed cell", "program": "dft", "known_error": "In 25 pure metals the vacancy's energy was 0.3 eV from the measured one on average and up to 1.1 eV off, and five vacancies other than O's in compounds with a gap were 0.2 to 1.1 eV too low; no alloy or metallic compound was checked, and of magnetic compounds only two oxides, whose O vacancies were 0.3 and 0.9 eV too high."}, "notes": ["It is in a supercell of 88 atoms that repeats every 10.8 Å.", "In the compound the chemical potential of Ag is at most its element's, and wherever it is lower, the vacancy costs less by as much.", "Only the neutral defect was calculated, though in a crystal with a gap a charged one may cost less.", "An element's sites are numbered in the order in which the structure lists them.", "The remaining notes are on the crystal's structure and ground state.", "r²SCAN puts Cu's and Ag's filled d levels too high, so such a compound's gap is typically 1 to 2 eV too narrow, and can close."], "caution": "Some of these results are doubtful; see the notes after them.", "structure": {"cell": {"a": 7.466, "b": 10.582, "c": 7.803}, "sites": [["Ag", "4a", 0, 0, 0], ["Ag", "4c", 0.25, 0.25, 0.25], ["Mg", "4d", 0.25, 0.25, 0.75], ["In", "4b", 0, 0, 0.5], ["F", "4e", 0, 0.25, 0.8153], ["F", "8h", 0, 0.1012, 0.269], ["F", "16j", 0.2073, 0.1191, 0.5709]], "relaxed_in": "r²SCAN", "starting_structure": "a calculated one from the Materials Cloud three-dimensional crystals database, as copied in the data set Massive Atomic Diversity"}, "values": {"formation_energy_with_its_atom_put_in_its_element_eV": 0.9, "the_same_with_no_atom_moved_eV": 1.43, "element_as": "fcc Ag (space group Fm-3m)", "change_of_net_moment_muB": 1.0}, "ground_state": {"method": "r²SCAN", "program": "dft", "energy_above_hull_meV_per_atom": 9, "magnetic_order": "none"}, "notes_on_the_results": {"notes": ["Of the sites that DFT relaxed, the cheapest is Ag2.", "Relaxing moves the nearest atoms: 8 F by 0.20 Å outwards on average.", "The crystal's gap in r²SCAN is 1.87 eV, and the vacancy leaves 1.0 holes in the valence band or near it. Electrons or holes crowd the band of so small a cell, and an estimate of that, 0.06 eV, has been taken off the energy.", "Many real oxides, nitrides and halides trap a hole on one or two anions beside a cation's vacancy, and a functional without exact exchange tends to spread it. So such a vacancy's empty levels may lie much deeper in the gap, and nothing here shows that it is a shallow acceptor.", "A learned potential (PET-OMat) finds the crystal itself ready to distort, which may be its own error, so DFT started from the undistorted crystal. Other minima weren't looked for, and one may be lower. Also relaxed: Ag1, 0.17 eV higher (its largest move is Ag's 0.32 Å)."]}, "run_times": {"this_property": ["The learned potential PET-OMat, relaxations of a supercell with a vacancy (87 atoms, 2 defect positions): 1.9 min on 16 vCPUs (AMD EPYC).", "r²SCAN relaxation in a fixed cell, 5 runs (9 k-points): from 34 s (87 atoms, 6 steps) to 79 s (87 atoms, spin-polarised, 3 steps) on 16 vCPUs (AMD EPYC), summing to 4.0 min.", "r²SCAN single point, 7 runs: from 31 s (88 atoms, 16 k-points) to 66 s (87 atoms, 9 k-points, spin-polarised) on 16 vCPUs (AMD EPYC), summing to 6.1 min.", "r²SCAN single point, 2 runs (22 atoms): 12 s (36 k-points) and 16 s (4×4×4 k-mesh) on 4 vCPUs (AMD EPYC).", "Together these used 3.2 vCPU-hours.", "Its runs, timed or not, include those on the perfect crystal, but not any shared ones behind its element's energy."]}}